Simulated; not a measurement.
{"formula": "CeRhAs", "space_group": "Pnma", "property": "the elastic constants, and the bulk, shear and Young's moduli", "method": {"name": "small strains, starting from the crystal as relaxed in MS2", "program": "VASP 6.6.1", "run_in": "MS2", "as_run": ["VASP strained the relaxed crystal, in MS2."], "by_quantity": ["bulk modulus: MS2, Hill's mean"], "in_general": "The cell is strained slightly along each independent direction, its atoms are relaxed, and the elastic constants are read from the stresses, in the ground state's own method and magnetic order. The moduli are Hill's means for a dense polycrystal at 0 K. They say how a perfect crystal gives at first, and nothing of when it yields or breaks. Our DFT code, VASP or ABINIT gives the forces and stresses, and our own scripts fit the constants to them. Outside our DFT code they also relax the atoms, and they correct VASP's stress for its cutoff."}, "notes": ["VASP strained the relaxed crystal, in MS2."], "caution": "Some of these results are doubtful; see the notes after them.", "values": {"bulk_modulus_in_GPa": 122, "shear_modulus_in_GPa": 45, "Young's_modulus_in_GPa": 121}, "structure": {"cell": {"a": 7.06, "b": 4.33, "c": 7.412}, "sites": [["Ce", "4c", -0.0062, 0.25, 0.2082], ["Rh", "4c", 0.2133, 0.25, 0.5786], ["As", "4c", 0.2994, 0.25, 0.9089]], "relaxed_in": "MS2", "starting_structure": "a measured one from the Crystallography Open Database"}, "notes_on_the_results": {"notes": ["Elastic constants in GPa (atoms relaxed under strains of about 2%, x along a and y in the plane of a and b): C₁₁ = 113, C₁₂ = 80.7, C₁₃ = 104, C₂₂ = 234, C₂₃ = 147, C₃₃ = 230, C₄₄ = 57.7, C₅₅ = 50.0, C₆₆ = 47.9.", "A polycrystal, by Hill's mean: bulk modulus 122 GPa, shear modulus 45.2 GPa, Young's modulus 121 GPa, Poisson's ratio 0.34.", "A strain moves atoms by up to 0.08 Å, so a constant may depend on the strain's size."]}, "run_times": {"this_calculation": ["The learned potential PET-OMat, finite-difference Hessian to precondition DFT's relaxation, 7 runs (12 atoms): 10 to 20 s each on 4 vCPUs (AMD EPYC), summing to 2.1 min.", "VASP, MS2 relaxation in a fixed cell for the elastic constants, 7 runs (12 atoms, 832 k-points): from 42 min (7 steps) to 4.3 h (9 steps) on 32 vCPUs, summing to 11 h.", "VASP, MS2 single point for the elastic constants (12 atoms, 832 k-points): 43 min on 16 vCPUs (AMD EPYC).", "Together these used 367 vCPU-hours."]}}